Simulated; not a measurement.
{"formula": "CsRbNpCl6", "space_group": "P-31c", "property": "refractive index and optical absorption", "method": {"name": "r²SCAN+rVV10 by independent particles, moved to HSE06's gap, without excitons, local fields, phonons or spin–orbit coupling", "program": "dft", "known_error": "We have no test on magnets, and in our tests on 54 other crystals with direct gaps over 1.2 eV, it missed the refractive index measured below the gap by 3% on average."}, "notes": ["In a magnet one shift for all transitions is crude, and those within an ion's own shell, which colour many such crystals, are missing. With Np, spin–orbit coupling could lower the edge by anything from almost nothing to about 1.2 eV, and no value from this spectrum is corrected for that. If p, d or f levels of Np form a band edge, spin–orbit coupling mixes them, which can brighten a weak or forbidden transition, though not one that parity forbids. r²SCAN+rVV10 misplaces the f levels of Np, so the transitions from or to them are unreliable.", "Spin–orbit coupling, which is left out, splits a partly filled f shell, and may change the gap and this spectrum markedly.", "The onsets share the error of HSE06's gap. We have no test on such magnets, and in our tests on four magnetic dioxides of actinides HSE06 missed the measured gap by 0.3 eV on average.", "The remaining notes are on the crystal's structure and ground state.", "A partly filled 5f shell has several states in r²SCAN, and a calculation can end in one that is up to 0.1 eV per atom above the lowest, with another gap and another ranking of the magnetic orders.", "The ground state's moments on neptunium are the spins alone, without the orbital moments that spin–orbit coupling brings. The real moments on neptunium, and their order, may be quite different, or they may vanish.", "r²SCAN puts the filled 5f levels of neptunium too high and the empty ones too low, so the real gap may be much wider than r²SCAN's, as it was by 1.5 to 2 eV in our tests of three dioxides.", "With spin–orbit coupling a gap in r²SCAN+rVV10 is usually too narrow, so it needn't be nearer the real one than the gap without.", "r²SCAN+rVV10 can choose the wrong magnetic order, or give one to a crystal that really has none."], "caution": "The crystal's structure or ground state is in some doubt; see the notes after the results.", "structure": {"cell": {"a": 8.305, "c": 10.626}, "sites": [["Cs", "2c", "1/3", "2/3", 0.25], ["Rb", "2b", 0, 0, 0], ["Np", "2d", "2/3", "1/3", 0.25], ["Cl", "12i", 0.0808, 0.4008, 0.6116]], "relaxed_in": "r²SCAN+rVV10", "starting_structure": "a calculated one from the Alexandria database"}, "values": {"refractive_index_at_long_wavelengths": 1.65, "electronic_permittivity": 2.71, "refractive_index_at_589_nm": 1.67, "refractive_index_at_589_nm_by_polarisation": {"across c": 1.68, "along c": 1.66}, "birefringence_at_long_wavelengths": 0.018, "birefringence_at_589_nm": 0.019, "abbe_number": 37, "onset_of_direct_absorption_at_1_per_μm_eV": 3.66, "onset_above_band_gap_eV": 0.05, "onset_of_direct_absorption_at_10_per_μm_eV": 5.62, "direct_absorption_at_589_nm_per_μm": 0, "efficiency_of_an_ideal_solar_cell_0.5_μm_thick_by_direct_absorption_percent": 0.4}, "ground_state": {"method": "r²SCAN+rVV10", "program": "dft", "energy_above_hull_meV_per_atom": 63, "magnetic_order": "ferromagnetic", "kind_of_order_is_decided_in_this_method": false}, "notes_on_the_results": {"notes": ["Every transition is moved up by 1.76 eV, which makes the least direct gap 3.61 eV, as in HSE06. That is also its band gap.", "The transition across r²SCAN+rVV10's least direct gap, at Γ, is forbidden or nearly so: its Kane energy 2|p|²/m is under 0.01 eV. The first transition at that point whose mean Kane energy is 1 eV or more lies 2.94 eV higher.", "The polarisations' onsets lie close together: their spread, from where one reaches 1 per μm to where all do, is 0.02 eV.", "Up to 11 eV, the mean ε₂, smoothed by 0.1 eV, has peaks of 0.52 at 5.0 eV, 3.6 at 6.8 eV, 1.6 at 7.8 eV and 2.8 at 8.9 eV.", "The remaining notes are on the crystal's structure and ground state.", "The magnetic order is undecided, since the lowest states are too close to rank with confidence. The spins lie 7.2 Å or more apart and hardly couple, so they would be paramagnetic at all but the lowest temperatures.", "The gap depends on the order: in r²SCAN+rVV10 and on the same k-points, another state, with opposed spins and no net moment, has a gap that is 0.07 eV wider."]}, "run_times": {"this_property": ["HSE06 single point with band energies (18 atoms, 18 k-points, bands at 4 k-points, spin-polarised): 6.5 min on 16 vCPUs (Intel Xeon).", "HSE06 single point with band energies (18 atoms, 18 k-points, bands at 4 k-points, spin-polarised): 2.7 min on 32 vCPUs (Intel Xeon).", "PBEsol+U single point, 7 runs (18 atoms, 2×2×2 k-mesh, spin-polarised): 25 s to 6.1 min each on 4 vCPUs (Intel Xeon), summing to 23 min.", "PBEsol+U search for the lowest filling of the orbitals (18 atoms, 2×2×2 k-mesh, spin-polarised, light settings): 18 min on 4 vCPUs (Intel Xeon).", "r²SCAN+rVV10 single point with independent-particle optics, 2 runs (18 atoms, 81 k-points, spin-polarised): 2.0 min (1 k-point for the optics, 61 empty bands) and 11 min (132 empty bands, k·p interpolation between the k-points) on 16 vCPUs (Intel Xeon).", "Together these used 9.4 vCPU-hours."]}}